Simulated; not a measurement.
{"formula": "Mg2ZnNpO6", "space_group": "R3", "property": "Bader charges", "method": {"name": "r²SCAN+U (U = 1 eV on Np), with Bader's analysis of the density", "program": "our DFT code", "known_error": "In our tests on over 100 crystals, our DFT code's and VASP's mean charges of an element differed by 0.01 e in the median, and by about 0.3 e at most, in perchlorates, where our DFT code's match a calculation with all the electrons."}, "notes": ["A Bader charge is not an oxidation state: in a salt it's usually smaller, and in an alloy it also counts how the atoms share the space.", "Our own script averages the atoms' charges, and gives any maximum of the density on a bond between two like atoms of a non-metal or metalloid to those atoms.", "The values leave out spin–orbit coupling.", "The remaining notes are on the crystal's structure and ground state.", "The ground state's moments on neptunium are the spins alone, without the orbital moments that spin–orbit coupling brings. The real moments on neptunium, and their order, may be quite different, or they may vanish.", "With spin–orbit coupling a gap in r²SCAN+U is usually too narrow, so it needn't be nearer the real one than the gap without.", "r²SCAN+U can choose the wrong magnetic order, or give one to a crystal that really has none."], "caution": "The crystal's structure or ground state is in some doubt; see the notes after the results.", "structure": {"cell": {"a": 5.276, "c": 14.214}, "sites": [["Mg", "3a", 0, 0, 0], ["Mg", "3a", 0, 0, 0.4919], ["Zn", "3a", 0, 0, 0.2077], ["Np", "3a", 0, 0, 0.6984], ["O", "9b", 0.03, 0.3577, 0.7677], ["O", "9b", 0.0329, 0.6669, 0.2704]], "relaxed_in": "r²SCAN+U (U = 1 eV on Np)", "starting_structure": "a calculated one from the Alexandria database"}, "values": {"mean_charges_e": {"Mg": 1.76, "Zn": 1.4, "Np": 2.78, "O": -1.28}, "mean_basin_volumes_Å3": {"Mg": 4.8, "Zn": 9.1, "Np": 13.9, "O": 13.6}}, "ground_state": {"method": "r²SCAN+U", "program": "our DFT code", "energy_above_hull_meV_per_atom": 50, "magnetic_order": "ferromagnetic", "kind_of_order_is_decided_in_this_method": false}, "notes_on_the_results": {"notes": ["The remaining notes are on the crystal's structure and ground state.", "The magnetic order is undecided, since the lowest states are too close to rank with confidence.", "The gap depends on the order: in r²SCAN+U and on the same k-points, another state, with opposed spins and no net moment, has a gap that is 0.15 eV wider."]}, "run_times": {"this_property": ["Our DFT code, r²SCAN+U single point with Bader charges (10 atoms, 392 k-points, spin-polarised): 33 s on 16 vCPUs (Intel Xeon)."]}}